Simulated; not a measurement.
{"formula": "Ag5Zn2Sn", "space_group": "Immm", "property": "Bader charges", "method": {"name": "r²SCAN, with Bader's analysis of the density", "program": "our DFT code", "known_error": "In our tests on over 100 crystals, our DFT code's and VASP's mean charges of an element differed by 0.01 e in the median, and by about 0.3 e at most, in perchlorates, where our DFT code's match a calculation with all the electrons."}, "notes": ["A Bader charge is not an oxidation state: in a salt it's usually smaller, and in an alloy it also counts how the atoms share the space.", "Our own script averages the atoms' charges, and gives any maximum of the density on a bond between two like atoms of a non-metal or metalloid to those atoms.", "Electrons between the atoms, as in an electride, count as an atom's unless the density has a maximum there.", "The values leave out spin–orbit coupling.", "The remaining notes are on the crystal's structure and ground state.", "r²SCAN puts grey tin, the reference for Sn, about 0.1 eV per atom too far below white tin, the metal (against the real difference in Mehl et al., arXiv:2010.07168). So a metal's formation energy can be about 0.1 eV too high for each Sn atom, as our fit to measured intermetallics also finds, with a wide scatter. That changes its energy above the hull only where elemental Sn is a competing phase."], "values": {"mean_charges_e": {"Ag": -0.11, "Zn": 0.25, "Sn": 0.06}, "mean_basin_volumes_Å3": {"Ag": 18.0, "Zn": 14.2, "Sn": 23.1}}, "structure": {"cell": {"a": 2.987, "b": 8.761, "c": 10.819}, "sites": [["Ag", "2a", 0, 0, 0], ["Ag", "8l", 0, 0.2701, 0.3645], ["Zn", "4i", 0, 0, 0.2443], ["Sn", "2d", 0.5, 0, 0.5]], "relaxed_in": "r²SCAN", "starting_structure": "a calculated one from the Alexandria database"}, "ground_state": {"method": "r²SCAN", "program": "our DFT code", "energy_above_hull_meV_per_atom": 72, "magnetic_order": "none"}, "run_times": {"this_property": ["Our DFT code, r²SCAN single point with Bader charges (8 atoms, 648 k-points): 34 s on 4 vCPUs (AMD EPYC)."]}}